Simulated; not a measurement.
{"formula": "La2BiO2", "space_group": "I4/mmm", "property": "electron–phonon coupling and superconductivity", "method": {"name": "An attempt at harmonic phonons and their coupling to the electrons by linear response in PBEsol, with spin–orbit coupling, and then at the isotropic Eliashberg equations, with an assumed μ* of 0.13, the conventional value (arXiv:cond-mat/9604124), which we take at the phonons' root mean square energy", "program": "dft"}, "notes": ["The second relaxation has no spin–orbit coupling.", "It's in PBEsol since the DFT code's linear response in r²SCAN doesn't take spin–orbit coupling."], "caution": "Some of these results are doubtful; see the notes after them.", "values": {"electron_phonon_coupling_lambda": null, "superconducting_temperature_K": null}, "structure": {"cell": {"a": 4.077, "c": 14.239}, "sites": [["La", "4e", 0, 0, 0.3353], ["Bi", "2a", 0, 0, 0], ["O", "4d", 0, 0.5, 0.25]], "relaxed_in": "r²SCAN", "starting_structure": "a calculated one from the Materials Project"}, "ground_state": {"method": "r²SCAN", "program": "dft", "energy_above_hull_meV_per_atom": 0, "magnetic_order": "none"}, "notes_on_the_results": {"notes": ["No value is given. Its phonons are real at the calculated wavevectors but come out imaginary between them, as they do in a crystal that is nearly unstable, or on a mesh that is too coarse. There were 3 runs, in which the phonons' mesh, the k-points and the Fermi surface's mesh stood for supercells of the following widths. At 11, 33 and 89 Å, some phonons came out imaginary between the calculated wavevectors, and λ was 0.34. At 14, 28 and 112 Å, some phonons came out imaginary between the calculated wavevectors, and λ was 0.43. At 16, 32 and 97 Å, the run couldn't be completed.", "The run's numbers follow all the same. They may be far off.", "The DFT code relaxed the crystal again in PBEsol, where its volume is 3.4% smaller. Linear response gave its harmonic phonons and their coupling to the electrons, with spin–orbit coupling, on a mesh that stands for a supercell 14 Å wide. The electrons' smearing of 0.4 eV, with which the phonons were calculated, can hide a weak charge-density wave. For the sums over the Fermi surface, the phonons and their coupling were interpolated onto a much denser mesh.", "Coupling: λ = 0.43, with 0.18 states per eV per atom at PBEsol's Fermi level. The phonons that couple have a logarithmic mean of 5.3 meV and a root mean square of 10.5 meV, so λ⟨ω²⟩ = 47 meV². That product goes inversely as the mass of the atoms that move, so it weighs light atoms most, and compares the strength of scattering only between crystals of like masses. The highest phonon is 64.6 meV.", "Phonons under 4.6 meV give half of λ. By wavevector, the 21% of the zone that couples most strongly gives half. The three lowest of the 15 branches give 89%. By the atoms that move, La gives 0.06, Bi gives 0.35 and O gives 0.02.", "Transition: the isotropic Eliashberg equations give 0.18 K with an assumed repulsion of μ* = 0.13 at the phonons' root mean square energy, 0.35 K with 0.10 and none down to 0.1 K with 0.16. McMillan's formula gives 0.18 K, and Allen and Dynes's 0.18 K.", "The anisotropic equations, which let the gap vary over the Fermi surface as it can in a clean crystal, and follow the density of states away from the Fermi level, give 0.20 K. At a quarter of that temperature, the middle 90% of the states at the Fermi level have gaps of 0.024 to 0.037 meV, a spread of 46% of their mean. With a transition under 1 K, that spread is unsure, and isn't among the values.", "The coupling makes the electrons 1 + λ = 1.43 times as heavy, and with that their heat capacity over the temperature is γ = 2.99 mJ/(mol K²) per formula unit. The bands alone give a plasma energy of E = 3.4 eV and a Fermi speed of v = 0.76 × 10⁶ m/s, in the mean over directions. Without defects, the London penetration depth is then ħc√(1 + λ)/E = 69 nm. Mitrović's fit gives a superconducting gap of Δ = 0.0277 meV for the isotropic transition, and so a coherence length of ħv/(πΔ(1 + λ)) = 4030 nm.", "With an eighth of the points on the mesh for the Fermi surface, λ comes out 5% lower, and the transition within 0.1 K. The full mesh's density of states is within 3% of the converged one. These numbers are from the run at 14, 28 and 112 Å. The phonons were calculated directly at none of the wavevectors that would double the primitive cell, so an instability there could be missed. The usual correction of the interpolated phonons, from the Fermi surface's mesh, couldn't be had, so they are interpolated plainly, which can put λ a fifth or more off."], "on_the_method": {"known_error": "In our tests on 11 heavy superconductors it gave 0.4 to 3.4 times the measured transition temperatures, and typically 0.8 times. Those runs had passed the checks that this one failed."}}, "run_times": {"this_property": ["PBEsol single point, 2 runs (5 atoms): 5 s (72 k-points) and 8 s (800 k-points) on 4 vCPUs (AMD EPYC).", "PBEsol relaxation (5 atoms, 400 k-points, 6 steps): 12 s on 4 vCPUs (AMD EPYC).", "PBEsol+SOC DFPT electron–phonon coupling with its ground state, Boltzmann resistivity and Eliashberg equations, 2 runs (5 atoms): 36 min (243 k-points, 9-point q-mesh, 4,608-point fine k- and q-mesh) and 3.0 h (200 k-points, 25-point q-mesh, 12,800-point fine k- and q-mesh) on 60 vCPUs (Intel Xeon).", "PBEsol+SOC DFPT electron–phonon coupling with its ground state, Boltzmann resistivity and Eliashberg equations, unfinished (5 atoms, 256 k-points, 32-point q-mesh): 20 h on 60 vCPUs (Intel Xeon).", "Together these used 1414 vCPU-hours."]}}